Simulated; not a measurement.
{"film": "amorphous In–Ga–Zn oxide (In:Ga:Zn = 4:1:1)", "defect": "a doubly ionised oxygen vacancy", "series": "Oxygen vacancies in whole cells of amorphous In–Ga–Zn oxides, from film to film", "method": "Plane-wave PAW DFT in our DFT code, at the one k-point (¼, ¼, ¼) and at the film's own fixed lattice. r²SCAN found the structures, with the middle of a smooth cutoff at 330 eV in the searches and then at 540 eV. HSE06, DD-PBE0 and HISS are single points at those structures, at 510 eV. DD-PBE0 has 1/ε∞ = 0.257 of exact exchange, by the film's calculated ε∞, and HISS is a double range-separated hybrid. An even number of electrons was relaxed without spin, and then tested for a lower magnetic state in r²SCAN, but not in the hybrids. \"HSE06, relaxed\" has each structure converged again in HSE06. The search alone was at the k-point (½, ½, ½). A site is named by the metals about its O in the perfect film. A vacancy's site is the O's place that is left over when all O are matched to those by the least movement. The vacancy was relaxed at every O, and again with each near O halfway into it. Further starts came from a learned potential, which relaxed nine hard shakes at every O, and annealed the 16 lowest sites for 16 ps at up to 900 K. The neutral vacancy was relaxed at every O and about the lowest ionised forms, with metals drawn together, but had no anneal of its own, which may raise the level. A neutral form counts only if it keeps its electrons, though one that gives them to the conduction band may lie lower. A minimum or a hop wasn't kept if its atoms that move over 0.5 Å (16 or more, for a neutral form) form a chain across the cell, and so join their own images. A glass can relax for good when it's disturbed. So at low or limiting minima the defect was undone and the film relaxed, and any gain of over 0.05 eV was added back there, and at each minimum that is nearer to that film than to the first. That test can miss a gain, so a low site may still owe some of its depth to one. It can also find a gain that a form hadn't taken, which puts that form too high. A vacancy's O was put back in its own place and in other holes, 24 of them for the lowest sites. A minimum's chain across the cell was counted from the first film. But once the search had ended, up to two refused minima of charge +2 were tested further, if they lay over 0.05 eV under the lowest and had no chain as counted from a film that had relaxed for good. Each was kept if it stayed that low after more tests for a gain, and also after allowing for its change against plain vacancies in a cell four times as large. A gain that those tests found was also added back at any kept minimum that is nearer to its film than to every earlier one. The table's energies are r²SCAN single points at 540 eV on the search's structures. An O's lowest minimum may also be one that the search for hops came upon, and the low sites were searched hardest. The cell's lowest were relaxed again at 540 eV. A linear fit of ours, of the hybrids' energies to interatomic distances, then picked any further minima of charge +2 that a hybrid might put under the lowest, and up to three of those were converged too. One was passed over if it lay in another relaxed film, or if its own or a neighbour's undoing showed a gain in r²SCAN, or by that fit one of over half its depth in a hybrid. No value is the fit's. A formation energy has the Fermi level at the same method's conduction edge, with the atoms at rest, counts O from ½O₂ and H from ½H₂, and has Kumagai and Oba's correction for a charge's images, as the mean over the cell's converged structures at that charge. The level is the Fermi level at which the lowest forms that were found at the two charges tie, wherever they lie in the cell. It's counted from that edge, so one in the gap is negative. Lengths, charges and harmonic wavenumbers are r²SCAN's. In, Ga and Zn count as bonded to O within 2.65, 2.35 and 2.5 Å, and to H within 2.45, 2.2 and 2.25. A bond to O is broken or made if it passes that by 0.15 Å on both sides.", "film's_making": "The film is modelled by 7 cubic, periodic and stoichiometric cells of 174 atoms, with no surface and no hydrogen of their own. A learned potential cooled each from a melt, at 10 K/ps from 1,900 to 700 K, at no pressure. 1 more of this film's cells was dropped for beginning to crystallise. r²SCAN relaxed the cells to zero pressure, though a cube keeps a shear stress of about 1 GPa, and aged them: it put a vacancy (neutral, and +2) or a proton at each O, or a hydride beside each metal atom, relaxed, undid that and relaxed again, and kept any form that was over 0.04 eV lower with no O–O or metal–metal bond. A wider search can still find lower ones. A sputtered or ALD film isn't made so, and its structure may differ.", "known_errors": "In six cells of different compositions, r²SCAN's search for the ionised vacancy went on with more starts at every O, about 65% more hops and a longer anneal at 1,000 K, which lowered the lowest site in two, by 0.05 and 0.15 eV (2 and 10% of the long-range barrier). None of those cells was of lowered density. A minimum that is nearer to several relaxed films than to the first takes the greatest of their gains, which may be too much. At the search's own sites every method takes r²SCAN's gain, which the lowest has in about a third of the cells. Some of a site's depth in a hybrid may be a gain of the film's that r²SCAN lacks. The remaining tests were of defects at single sites in such films. Forms in five compositions were relaxed again in cells eight times as large, in r²SCAN at the lower cutoff and with no new search. Some bare vacancies then gave their electrons to the band, and fell by 0.4 to 1.5 eV (30% of r²SCAN's gap or more), so the small cell can hold forms that a film wouldn't. They were all three neutral ones whose filled level lay within 0.3 eV of the conduction edge, three of 13 from there to 0.7, and seven of nine at +1 within 0.6, but none of 13 deeper forms. With electrons kept at the defect, 39 levels moved by 0.05 eV (root mean square; 4% of that gap), and 81 formation energies by 0.06, but 20 others, in which more than five atoms move over 0.5 Å, by 0.18 (15%). At the same structures, 16 r²SCAN levels differed in VASP by 0.04 eV, and 40 formation energies by 0.07 (root mean squares; 3 and 5% of the gap). From each method's conduction edge, 29 levels lay on average 0.57 eV higher in r²SCAN than in the RPA with G₀W₀'s edge, and 0.40 higher in HSE06 (19 and 14% of G₀W₀'s gap). DD-PBE0's and HISS's differed from the RPA's by 2 and 5% of it (root mean squares), though their gaps are 17% wider.", "lab_check": "We found no measured thermodynamic level or formation energy of this defect in an amorphous film, so those and their trends with composition are unchecked. In crystalline ZnO, each method makes the vacancy deep, with no stable +1 charge, as is observed. Its filled level's depth there was 32% (1.0 eV) less than its absorption peak's energy in HSE06, which misses our bar of 0.8 eV, and 9 to 11% less in DD-PBE0 and HISS. With no bar set, 53 neutral vacancies' filled levels in amorphous InGaZnO₄ were compared with the mean optical depths of states in two sorts of transistor, which were put down to vacancies only by comparison with DFT. On average HSE06's were 17 and 31% too shallow, DD-PBE0's 36 and 13% too deep, and HISS's within 15%. HSE06's gap of amorphous InGaZnO₄ is 21% under measured ones, and DD-PBE0's and HISS's are 8 to 9% over.", "cell": {"name": "cell 1", "atoms": "In48 Ga12 Zn12 O102", "side_Å": 13.16, "film's_density_g/cm³": 6.37, "defects_per_cm³": "4e+20"}, "table_in_r²SCAN": {"columns": "the O that was taken out and its metals; after a plain relaxation, the O whose place is vacant, the furthest move of an atom in Å and the energy; and the energy of the lowest minimum that was found with the first O's place vacant. Energies are in eV, over the table's lowest.", "rows": ["72 In2Ga 72 1.1 1.76 1.28", "73 In2Ga 73 0.6 1.10 0.84", "74 InGa2 74 1.4 2.44 2.44", "75 In2Ga2 138 2.1 0.20 0.99", "76 In2Zn2 76 0.9 1.26 0.96", "77 In2Zn2 77 0.7 2.32 2.23", "78 In3 78 1.5 1.07 0.75", "79 InGaZn 79 1.1 1.79 1.79", "80 InGaZn 80 1.0 2.02 2.02", "81 In3Zn 81 1.5 0.91 0.68", "82 In4 82 0.5 2.33 2.26", "83 In4 83 1.0 2.38 2.38", "84 In3 84 0.6 1.51 0.85", "85 In4 85 0.7 1.10 0.77", "86 In3Zn 86 1.2 1.88 1.88", "87 In2Zn 87 0.7 1.02 0.83", "88 In2Ga 88 1.2 0.86 0.44", "89 In4 89 0.4 2.02 1.72", "90 In2GaZn 147 1.8 0.67 1.25", "91 InZn3 91 1.0 1.71 1.32", "92 In3 92 1.7 1.64 1.64", "93 In2Zn2 164 2.6 0.24 1.23", "94 In3Zn 94 0.8 1.37 1.16", "95 In3Zn 138 2.7 0.20 none", "96 In3Ga 88 1.5 0.86 0.31", "97 In4 97 0.7 2.50 2.50", "98 In4 98 1.1 1.48 1.03", "99 In2Ga 156 2.2 0.67 none", "100 In3 100 1.1 1.28 0.80", "101 In3 101 0.3 0.98 0.98", "102 In3Ga 102 0.9 1.68 1.68", "103 In4 103 1.1 1.78 1.78", "104 In3Zn 104 1.1 1.19 1.19", "105 In3 92 2.1 1.64 none", "106 In3 106 0.8 1.14 0.87", "107 In3 107 1.8 0.54 0.09", "108 In3Zn 108 0.7 2.56 2.27", "109 InGaZn 109 1.1 1.53 1.53", "110 In4 110 1.4 0.84 0.84", "111 In3 111 0.9 2.44 2.07", "112 In3 112 0.7 2.24 2.24", "113 InGa2Zn 113 1.2 1.33 1.33", "114 In3Zn 114 1.2 3.06 3.06", "115 In2GaZn 115 0.8 2.15 1.56", "116 InGaZn 116 1.1 1.34 1.30", "117 In3 164 2.2 0.80 1.54", "118 In2Ga2 138 2.4 0.20 1.79", "119 In3Zn 119 1.4 1.61 1.61", "120 In3 120 0.4 2.41 2.41", "121 InZn3 121 1.1 1.03 1.03", "122 In2Zn2 122 0.9 2.39 2.39", "123 In2Ga 123 1.3 2.69 2.64", "124 In4 124 1.4 2.28 2.28", "125 In2Zn2 125 1.2 1.56 1.56", "126 InGaZn2 126 1.0 2.69 2.69", "127 In2Zn 127 1.6 1.40 1.40", "128 In3Ga 128 0.9 1.73 1.73", "129 In3Zn 129 0.8 1.75 1.14", "130 In3 130 1.2 1.35 1.35", "131 In3Zn 131 0.7 3.55 3.55", "132 Ga2Zn 132 1.0 0.85 0.85", "133 In4 133 0.9 1.92 1.92", "134 In2Ga2 134 0.7 2.88 2.73", "135 In3Ga 135 0.7 1.95 1.95", "137 In2Zn 137 1.3 1.42 1.42", "138 In2Ga 138 0.5 0.20 0.09", "139 In2Ga 139 0.9 2.24 2.18", "140 InGa2 140 0.7 2.16 1.63", "141 In3 141 0.7 2.18 2.15", "142 In2Ga 142 0.8 1.25 1.25", "143 In3 143 0.8 1.93 1.79", "144 In2Ga2 144 1.2 2.12 2.12", "145 In3Zn 156 3.2 0.67 2.35", "146 In4 146 0.7 2.31 1.71", "147 In3Ga 147 1.1 0.69 0.62", "148 GaZn3 148 1.1 2.50 2.50", "149 In3Zn 149 0.5 1.73 1.28", "150 In4 150 0.7 1.11 1.11", "151 In4 151 0.3 2.62 2.62", "152 InGa2Zn 152 1.0 2.08 2.08", "153 In4 88 2.5 0.86 0.00", "154 In3Ga 154 0.4 2.15 2.15", "155 In3 101 2.6 0.98 1.69", "156 In2Ga 156 0.6 0.67 0.58", "157 In3Zn 85 2.5 1.11 none", "158 InGaZn 158 1.1 2.70 2.70", "159 In2GaZn 159 0.7 2.12 2.07", "160 In3Ga 160 0.7 2.27 2.24", "161 In3Ga 161 1.0 1.55 1.55", "162 Ga2Zn 162 1.0 2.39 1.93", "163 In2GaZn 163 0.8 2.02 1.80", "164 In2Zn 164 0.6 0.24 0.24", "165 In3 165 0.6 1.50 1.27", "166 In3 166 1.0 2.13 2.07", "167 In3Ga 167 1.1 2.10 2.10", "168 In4 168 0.9 1.12 1.05", "169 In2Ga 169 1.0 1.66 1.14", "170 In3Ga 170 0.3 1.73 1.73", "171 In2GaZn 171 1.0 0.96 0.36", "172 In3 172 0.9 2.49 2.48", "173 In2Ga 173 1.1 1.57 1.54"], "after_a_plain_relaxation": {"mean_eV": 1.62, "standard_deviation_eV": 0.72, "mean_by_metals_eV": {"In2Zn": "1.02 at 4 sites", "In2Ga": "1.33 at 11 sites", "In2Ga2": "1.35 at 4 sites", "In2Zn2": "1.56 at 5 sites", "In2GaZn": "1.58 at 5 sites", "In3": "1.59 at 19 sites", "In3Zn": "1.66 at 13 sites", "In3Ga": "1.67 at 10 sites", "In4": "1.78 at 15 sites", "InGaZn": "1.87 at 5 sites"}}}, "O_whose_plain_relaxation_failed_or_spanned_the_cell": {"In2Ga": 1}, "cell's_gap_eV": {"r²SCAN": 1.07, "HSE06": 2.11, "DD-PBE0": 2.86, "HISS": 2.98, "HSE06, relaxed": 2.19}, "lowest_at_charge_+2": [{"site": "O 153 (In4)", "its_metals_in_the_perfect_film_(and_how_many_O_each_has)": "In at 2.06 Å (5 O), In at 2.13 Å (6 O), In at 2.28 Å (6 O), In at 2.47 Å (6 O)", "film's_change": {"furthest_move": "O by 1.76 Å", "move_over_0.5_Å": "14 O, 5 In, 4 Zn and 1 Ga", "bonds_broken": "6 In–O, 2 Ga–O and 4 Zn–O", "bonds_made": "12 In–O, 1 Ga–O and 5 Zn–O"}, "formation_energy_eV": {"r²SCAN": 1.14, "HSE06": 1.17, "DD-PBE0": 1.83, "HSE06, relaxed": 1.3}, "notes": ["Here or in a minimum beside it the film itself has relaxed for good, for which 0.17 eV, from the search, was added to every method's energy."]}, {"site": "O 153 (In4)", "its_metals_in_the_perfect_film_(and_how_many_O_each_has)": "In at 2.06 Å (5 O), In at 2.13 Å (6 O), In at 2.28 Å (6 O), In at 2.47 Å (6 O)", "film's_change": {"furthest_move": "O by 1.76 Å", "move_over_0.5_Å": "14 O, 5 In, 4 Zn and 1 Ga", "bonds_broken": "7 In–O, 2 Ga–O and 4 Zn–O", "bonds_made": "11 In–O, 1 Ga–O and 5 Zn–O"}, "atoms_within_3.5_Å_xyz": "O -0.94 0.95 0.82; O 0.13 -1.53 -1.07; In 1.01 1.69 0.39; O 1.75 0.98 -1.48; In 2.12 -1.00 -0.90; In -1.60 -0.73 -1.90; In -1.31 -0.45 2.31; O 2.84 -0.33 0.96; Ga -0.55 -3.00 -0.19; O -0.73 -2.56 1.61; O 1.41 1.42 2.56; O -0.91 0.80 -3.11; O -3.07 -0.86 1.20; In -3.08 1.37 0.63; O -3.07 0.78 -1.41", "formation_energy_eV": {"r²SCAN": 1.16, "HSE06": 1.2, "DD-PBE0": 1.85, "HSE06, relaxed": 1.3}, "notes": ["Converging it again in HSE06 moved an atom by 0.5 Å, to the same structure as another site, so the two count once in relaxed HSE06.", "Here or in a minimum beside it the film itself has relaxed for good, for which 0.17 eV, from the search, was added to every method's energy."]}], "lowest_at_charge_0,_from_220_starts": [{"site": "O 112 (In3)", "trapped_electrons": {"of_the_highest_filled_level": "In with 3 O has 19% (and gains 0.61 e), In with 4 O has 17% (and gains 0.49 e)", "closest_of_those_metals": "In–In at 2.72 Å, against 3.15 in the perfect film"}, "film's_change": {"furthest_move": "In by 0.32 Å"}, "atoms_within_3.5_Å_xyz": "In -0.83 -0.38 -1.48; In 1.31 -1.36 -0.12; In -0.40 2.37 0.58; O 2.73 0.16 -0.63; O -1.19 -1.15 2.33; O 0.59 1.75 2.34; O 2.13 -0.90 1.92; O -2.33 1.68 1.02; O 0.22 0.68 -2.98; O 1.32 2.75 -0.75; In 0.51 -0.21 3.21; O -1.23 2.74 -1.38; O 1.43 -1.94 -2.34; In 2.05 1.39 -2.28; O -2.76 0.18 -1.95; O -1.30 -2.38 -2.19", "formation_energy_eV": {"r²SCAN": 2.65, "HSE06": 2.42, "DD-PBE0": 2.44, "HISS": 2.79, "HSE06, relaxed": 2.42}}, {"site": "O 86 (In3Zn)", "trapped_electrons": {"of_the_highest_filled_level": "In with 3 O has 22% (and gains 0.71 e), In with 5 O has 9% (and gains 0.25 e)", "closest_of_those_metals": "In–In at 2.87 Å, against 3.25 in the perfect film"}, "film's_change": {"furthest_move": "Zn by 0.36 Å"}, "formation_energy_eV": {"r²SCAN": 2.83, "HSE06": 2.62, "DD-PBE0": 2.65, "HISS": 3.0, "HSE06, relaxed": 2.62}}], "level_(+2/0)_from_the_conduction_edge_eV": {"r²SCAN": 0.76, "HSE06": 0.62, "DD-PBE0": 0.31, "HISS": 0.49, "HSE06, relaxed": 0.56}, "methods_agree_on_its_sign": true, "notes": ["In the search, the defect was undone at 36 minima of charge +2, and gains of up to 0.17 eV were added back at 52 of all 503."], "run_times": ["rough r²SCAN relaxations of a search, in our DFT code, 95 runs (173 to 174 atoms): 38 to 740 s each on 8 vCPUs (AMD EPYC, Intel Xeon).", "relaxations with a learned potential, and not DFT, 2 runs (173 atoms): 108 to 109 s each on one shared H100.", "anneals by molecular dynamics, and relaxations with a learned potential, and not DFT, 2 runs (173 atoms): 334 to 344 s each on one shared H100.", "r²SCAN single points at the search's sites, with the search for lower states, in our DFT code, 7 runs (173 atoms): 20 to 108 s each on one H200.", "rough r²SCAN relaxations of a search, in our DFT code, 28 runs (173 atoms): 27 to 66 s each on one H200.", "r²SCAN relaxation and single point, in our DFT code, 12 runs (173 to 174 atoms): 12 to 23 s each on one H200.", "single points in HSE06, DD-PBE0, HISS, with the search for lower states, in our DFT code, 21 runs (173 to 174 atoms): 39 to 72 s each on one H200.", "HSE06 relaxation and single point, in our DFT code, 12 runs (173 to 174 atoms): 21 to 38 s each on one H200.", "single points in r²SCAN, HSE06, DD-PBE0, HISS, with the search for lower states, in our DFT code (174 atoms): 149 s on one H200.", "single points in HSE06, with the search for lower states, in our DFT code (174 atoms): 40 s on one H200.", "the whole cell's rough r²SCAN force constants, by finite differences, in our DFT code, 5 runs (173 atoms): 147 to 160 s each on one H100.", "the whole cell's rough r²SCAN force constants, by finite differences, in our DFT code, 14 runs (173 atoms): 125 to 177 s each on one H200.", "r²SCAN saddle search and single point, in our DFT code, 9 runs (173 atoms): 13 to 17 s each on one H200.", "HSE06 saddle search and single point, in our DFT code, 9 runs (173 atoms): 32 to 59 s each on one H200.", "the molecule O₂ in each method, in our DFT code (2 atoms): 58 s on one H200.", "r²SCAN saddle search and single point, in our DFT code, 2 runs (173 atoms): 205 to 468 s each on 8 vCPUs (AMD EPYC, Intel Xeon).", "single points in HSE06, DD-PBE0, HISS, with the search for lower states, in our DFT code, 3 runs (173 atoms): 42 to 61 s each on one H100.", "HSE06 saddle search and single point, in our DFT code, 2 runs (173 atoms): 38 to 39 s each on one H100.", "r²SCAN relaxation and single point, in our DFT code (173 atoms): 217 s on 8 vCPUs (AMD EPYC).", "HSE06 relaxation and single point, in our DFT code (173 atoms): 26 s on one H100."]}